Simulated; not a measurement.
{"material": "amorphous Ba₀.₉Ta₀.₁O₁.₁₅ on monolayer MoTe₂", "family": "amorphous insulators on monolayer channels", "design": {"channel": "MoTe2", "host": "Ba", "guest": "Ta", "share": 0.1, "nitrogen": 0}, "what": "one cell of amorphous Ba₀.₉Ta₀.₁O₁.₁₅", "formula": "Ba38Ta4O48", "method": "Quenched from the melt with the learned potential PET-MAD, which also gave the vibrations, and relaxed with its cell in r²SCAN (our DFT code). The gap with vibrations is from one snapshot, so its difference from the gap at rest is noisy. A gap is at Γ. It passes over one filled level for every 20 anions, and up to as many empty ones that are spread over fewer than ten atoms. The optical permittivity is from r²SCAN in VASP.", "check_against_measurements": {"summary": "This method failed its check, against 20 barriers for holes by photoemission on MoS₂ and WS₂ of one or more layers. A change of insulator was 1.31 eV off (root mean square), where 0.5 was allowed and predicting no change gives 1.28. The values were 1.0 eV off, and the worst, one each of TiO₂ and ZnO, 2.5 eV. Three changes of channel on silica were 0.95 eV off, against 0.57. Six conduction edges by internal photoemission were from 0.4 eV too low to 1.4 eV too high. These figures are from before hydrogen was tethered to the anions in the melt. The channel's gap, which the barrier for electrons subtracts, is unchecked, as are the density, the permittivity and the bonds.", "properties": {}}, "caveats": ["By our own rule, a cell is partly crystallised if its cations' strongest Bragg peak is over half a perfect crystal's. Glassy ones have 0.15 to 0.4 of it, and some lie between.", "The hybrid's gaps of these glasses can miss those of real films by about 2 eV either way. Silica's is 9.9 eV against a measured 8.9 (Afanas'ev and Stesmans, 2000)."], "quench_ps": 13.8, "partly_crystallised": true, "gap_ev": {"r2scan": 2.534, "hse06": 3.414, "dielectric_dependent_pbe0": 4.43, "dielectric_dependent_pbe0_with_vibrations": 4.285}, "cations": {"Ba": {"anions_around": 4.816, "median_bond_angstrom": 2.65}, "Ta": {"anions_around": 4.75, "median_bond_angstrom": 1.916}}, "largest_force_left_ev_angstrom": 0.037, "structure_from_learned_potential": {"lattice_angstrom": [[12.95, 0.0, 0.0], [0.0, 12.95, 0.0], [0.0, 0.0, 12.95]], "sites_fractional": [["Ba", 0.3547, 0.7846, 0.4016], ["Ba", 0.8716, 0.0751, 0.9661], ["Ba", 0.6761, 0.2965, 0.9451], ["O", 0.6328, 0.1137, 0.4384], ["O", 0.625, 0.974, 0.6518], ["O", 0.9071, 0.9775, 0.4033], ["O", 0.8712, 0.2837, 0.9787], ["O", 0.7947, 0.8992, 0.9326], ["Ba", 0.4891, 0.0355, 0.5375], ["O", 0.2607, 0.9075, 0.1298], ["Ba", 0.6319, 0.533, 0.7644], ["O", 0.535, 0.1447, 0.0128], ["O", 0.7292, 0.6668, 0.1822], ["O", 0.8776, 0.0988, 0.7719], ["Ba", 0.9311, 0.3072, 0.1602], ["O", 0.4112, 0.3371, 0.085], ["O", 0.6026, 0.5612, 0.5689], ["O", 0.1201, 0.2576, 0.1011], ["O", 0.6675, 0.486, 0.9924], ["Ba", 0.5941, 0.7752, 0.5919], ["O", 0.4069, 0.1238, 0.2002], ["O", 0.0484, 0.0564, 0.8864], ["Ba", 0.1913, 0.1036, 0.1983], ["Ba", 0.7242, 0.785, 0.3311], ["Ba", 0.7889, 0.5539, 0.5206], ["O", 0.7741, 0.9553, 0.2191], ["O", 0.9588, 0.7041, 0.3228], ["Ba", 0.2203, 0.4007, 0.1793], ["O", 0.8758, 0.6633, 0.9408], ["Ba", 0.1556, 0.8951, 0.9631], ["O", 0.074, 0.7517, 0.0703], ["Ba", 0.1136, 0.8245, 0.2535], ["O", 0.4433, 0.5282, 0.7724], ["Ba", 0.6206, 0.9526, 0.8368], ["Ta", 0.0408, 0.5181, 0.6673], ["O", 0.1469, 0.9599, 0.7275], ["Ba", 0.2949, 0.6827, 0.1018], ["Ta", 0.0163, 0.0354, 0.7406], ["O", 0.1758, 0.8476, 0.4544], ["Ba", 0.8805, 0.2874, 0.6993], ["O", 0.0656, 0.4216, 0.5605], ["Ba", 0.9096, 0.5723, 0.1979], ["O", 0.2245, 0.7472, 0.8696], ["O", 0.0492, 0.44, 0.2746], ["O", 0.7904, 0.4286, 0.2658], ["Ba", 0.8604, 0.4769, 0.8896], ["Ba", 0.0997, 0.613, 0.921], ["O", 0.0587, 0.1497, 0.6601], ["O", 0.0421, 0.6419, 0.5778], ["O", 0.8367, 0.2507, 0.5185], ["Ba", 0.4144, 0.737, 0.8338], ["Ba", 0.088, 0.2653, 0.9123], ["O", 0.7229, 0.3639, 0.7813], ["Ba", 0.2155, 0.2857, 0.6394], ["Ba", 0.1114, 0.5797, 0.3976], ["Ba", 0.1651, 0.0349, 0.5117], ["O", 0.8562, 0.1669, 0.276], ["Ba", 0.8847, 0.8031, 0.0752], ["O", 0.1668, 0.5646, 0.7226], ["Ta", 0.4827, 0.2192, 0.124], ["O", 0.0293, 0.4181, 0.7855], ["O", 0.2609, 0.2673, 0.8178], ["Ba", 0.7858, 0.0548, 0.5659], ["Ba", 0.3052, 0.0708, 0.7902], ["Ba", 0.8385, 0.7728, 0.7798], ["O", 0.2252, 0.5085, 0.0238], ["Ba", 0.4101, 0.5402, 0.5907], ["O", 0.5392, 0.88, 0.3895], ["Ba", 0.3503, 0.4182, 0.9032], ["Ba", 0.7059, 0.2853, 0.3868], ["Ta", 0.8872, 0.0271, 0.2713], ["O", 0.6398, 0.7491, 0.7911], ["Ba", 0.6539, 0.6904, 0.9992], ["O", 0.4687, 0.7445, 0.029], ["O", 0.9449, 0.9279, 0.669], ["O", 0.3194, 0.1212, 0.6057], ["O", 0.4234, 0.938, 0.8709], ["O", 0.3814, 0.7258, 0.5903], ["Ba", 0.1934, 0.7627, 0.6633], ["O", 0.5954, 0.264, 0.1999], ["O", 0.2555, 0.6573, 0.2906], ["O", 0.8942, 0.5492, 0.6962], ["Ba", 0.0028, 0.2891, 0.4159], ["Ba", 0.6311, 0.4828, 0.1794], ["Ba", 0.9615, 0.8066, 0.5014], ["O", 0.132, 0.1584, 0.3689], ["Ba", 0.5911, 0.0303, 0.2821], ["O", 0.7737, 0.7396, 0.5173], ["O", 0.9943, 0.9968, 0.179], ["Ba", 0.4368, 0.936, 0.0608]]}, "structure_after_r2scan": {"lattice_angstrom": [[12.582, 0.094, 0.361], [0.094, 12.865, 0.092], [0.361, 0.092, 13.097]], "sites_fractional": [["Ba", 0.3669, 0.7923, 0.3834], ["Ba", 0.8636, 0.0534, 0.9834], ["Ba", 0.6744, 0.2906, 0.9876], ["O", 0.6268, 0.1247, 0.4459], ["O", 0.6003, 0.9668, 0.6381], ["O", 0.8832, 0.9541, 0.3923], ["O", 0.8798, 0.2539, 0.9629], ["O", 0.7717, 0.8767, 0.9493], ["Ba", 0.4744, 0.0255, 0.5002], ["O", 0.2765, 0.9157, 0.139], ["Ba", 0.6399, 0.5275, 0.7333], ["O", 0.5262, 0.1453, 0.107], ["O", 0.7483, 0.6812, 0.1857], ["O", 0.8591, 0.0742, 0.7764], ["Ba", 0.9144, 0.3078, 0.1449], ["O", 0.4641, 0.3707, 0.0762], ["O", 0.5962, 0.5041, 0.5492], ["O", 0.1103, 0.2486, 0.0848], ["O", 0.7595, 0.4375, 0.0758], ["Ba", 0.5943, 0.7751, 0.5984], ["O", 0.3316, 0.2382, 0.2282], ["O", 0.0381, 0.0325, 0.8857], ["Ba", 0.1848, 0.0984, 0.1893], ["Ba", 0.7211, 0.8167, 0.3247], ["Ba", 0.7976, 0.5481, 0.4977], ["O", 0.8045, 0.9607, 0.2006], ["O", 0.9941, 0.6757, 0.3462], ["Ba", 0.2106, 0.3919, 0.1574], ["O", 0.8958, 0.6571, 0.9368], ["Ba", 0.1847, 0.9022, 0.963], ["O", 0.1036, 0.7435, 0.0662], ["Ba", 0.1278, 0.8152, 0.2539], ["O", 0.4398, 0.5438, 0.7703], ["Ba", 0.6342, 0.9493, 0.8243], ["Ta", 0.0245, 0.5149, 0.6569], ["O", 0.1602, 0.9843, 0.7131], ["Ba", 0.3048, 0.6629, 0.0979], ["Ta", 0.0096, 0.0312, 0.7416], ["O", 0.184, 0.8676, 0.4479], ["Ba", 0.857, 0.2774, 0.7186], ["O", 0.9852, 0.4507, 0.5355], ["Ba", 0.9196, 0.5675, 0.216], ["O", 0.2297, 0.7594, 0.8433], ["O", 0.0502, 0.4254, 0.2724], ["O", 0.7917, 0.436, 0.332], ["Ba", 0.8665, 0.4686, 0.9001], ["Ba", 0.1087, 0.6221, 0.9071], ["O", 0.0371, 0.1582, 0.669], ["O", 0.0369, 0.6629, 0.6633], ["O", 0.8003, 0.2536, 0.5458], ["Ba", 0.4293, 0.7395, 0.8399], ["Ba", 0.0893, 0.2464, 0.9017], ["O", 0.6999, 0.3731, 0.8278], ["Ba", 0.2007, 0.2938, 0.6393], ["Ba", 0.1364, 0.5481, 0.3995], ["Ba", 0.1454, 0.0481, 0.5032], ["O", 0.8417, 0.1597, 0.2561], ["Ba", 0.9023, 0.8033, 0.0787], ["O", 0.1769, 0.5002, 0.6044], ["Ta", 0.4666, 0.2626, 0.1709], ["O", 0.0419, 0.4211, 0.7703], ["O", 0.277, 0.2541, 0.8052], ["Ba", 0.7718, 0.0535, 0.5558], ["Ba", 0.3374, 0.0712, 0.7557], ["Ba", 0.8592, 0.7512, 0.7715], ["O", 0.2343, 0.5018, 0.9985], ["Ba", 0.3912, 0.5475, 0.5921], ["O", 0.5374, 0.9104, 0.3393], ["Ba", 0.3716, 0.4056, 0.8919], ["Ba", 0.6397, 0.319, 0.4572], ["Ta", 0.9187, 0.0322, 0.2717], ["O", 0.6482, 0.7401, 0.7836], ["Ba", 0.6763, 0.6996, 0.0001], ["O", 0.4802, 0.7371, 0.027], ["O", 0.9644, 0.9181, 0.6634], ["O", 0.3074, 0.1362, 0.5666], ["O", 0.434, 0.9498, 0.8885], ["O", 0.3911, 0.7399, 0.5711], ["Ba", 0.1981, 0.7934, 0.6527], ["O", 0.5616, 0.2998, 0.2663], ["O", 0.2713, 0.6525, 0.2869], ["O", 0.8695, 0.535, 0.7005], ["Ba", 0.9399, 0.299, 0.404], ["Ba", 0.6473, 0.4965, 0.2181], ["Ba", 0.9607, 0.7982, 0.4974], ["O", 0.0363, 0.1073, 0.3341], ["Ba", 0.644, 0.08, 0.2652], ["O", 0.7689, 0.7422, 0.5057], ["O", 0.0151, 0.9805, 0.1648], ["Ba", 0.4624, 0.9299, 0.0799]]}, "run_times": ["r²SCAN and HSE06 on the channel in our DFT code, 2 runs (3 to 12 atoms): 17 to 235 s each on 16 vCPUs (AMD EPYC, Intel Xeon).", "melt, quench and vibrations of the glass with PET-MAD, 6 runs (90 atoms): 777 to 863 s each on 4 vCPUs (Intel Xeon).", "r²SCAN relaxation of the glass in our DFT code, 6 runs (90 atoms): 375 to 624 s each on 16 vCPUs (AMD EPYC).", "levels of the glass in our DFT code, once with HSE06 and twice with dielectric-dependent PBE0, 6 runs (90 atoms): 369 to 792 s each on 16 vCPUs (AMD EPYC, Intel Xeon).", "melt and quench of the film with PET-MAD, 16 runs (135 atoms): 1,082 to 2,100 s each on 4 vCPUs (AMD EPYC, Intel Xeon).", "relaxation of the sheet on the film with PET-MAD and D3, 16 runs (171 atoms): 198 to 643 s each on 4 vCPUs (AMD EPYC, Intel Xeon).", "r²SCAN+rVV10 relaxation of the stack in our DFT code, 16 runs (171 atoms): 162 to 581 s each on 16 vCPUs (AMD EPYC, Intel Xeon)."]}